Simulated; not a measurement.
{"formula": "Ba3FeSb2O9", "space_group": "C2/m", "property": "orbital make-up of the electronic states", "method": {"name": "r²SCAN+U (U = 2.5 eV on Fe), with Löwdin's projections of the states", "program": "our DFT code", "known_error": "In our tests on eleven compounds of Cr to Ni, VASP's U, which acts on other orbitals than our DFT code's, gave the d states 1 to 9 points more of the valence edge, in one made the lowest empty state another band's, and moved the d states' centre up by up to 0.4 eV and the anion's p down by up to 0.6 in the five where those were compared, while another choice of orbitals often changes a share by 10 to 60% of itself."}, "notes": ["Our DFT code projects the states on free atoms' orbitals, made orthogonal by Löwdin's method, and our own script averages over energy, so counts and shares are approximate.", "A shell's centre is the mean energy of the middle 80% of its filled states, over all its element's atoms, and its marks are the means around their 10% and 90% points. Its count includes its share of the bonds, so a formally empty shell has one too.", "What a shell has below the lowest energy that is counted, as in the 2s bands of N, O and F, is left out, so its count can be short.", "Energies are from the Fermi level, and states are counted down to −12 eV, or −17 for Ba 5p and Sb 5s. A shell may have gaps between its marks, so its centre is a mean and needn't be a level. Weight in a distant band can pull a mark far out, and the centre too.", "The U lowers the filled states of the shell that it acts on and raises the empty ones, so these figures depend on its size.", "Densities of states are of both spins, and are converged to about 5%, except beside narrow peaks and in dips. Those at the Fermi level are averaged over about 0.1 eV, so beside a steep edge they take in its tail.", "The rest of the states lies in shells that aren't named, such as most elements' outer s, or in no orbital, as between the atoms. Most metals' empty p shells aren't projected on, so their neighbours' counts and shares take in part of that weight.", "The empty d shell of Ba is projected on for the shares, and not for the counts.", "The d shell of Ba is wide enough to take in part of the neighbours' states, so its weight at the Fermi level can be too high.", "These states are calculated without spin–orbit coupling, which would split Ba 5p and Sb 5p.", "The remaining notes are on the crystal's structure and ground state.", "r²SCAN+U can choose the wrong magnetic order, or give one to a crystal that really has none.", "With a U, an order of the d orbitals can distort a crystal far more than it really does."], "caution": "The crystal's structure or ground state is in some doubt; see the notes after the results.", "structure": {"cell": {"a": 9.984, "b": 5.827, "c": 7.146, "beta": 91.21}, "sites": [["Ba", "2a", 0, 0, 0], ["Ba", "4i", 0.3345, 0, 0.3441], ["Fe", "2c", 0, 0, 0.5], ["Sb", "4i", 0.3315, 0, 0.8292], ["O", "2b", 0, 0.5, 0], ["O", "4e", 0.25, 0.25, 0], ["O", "4i", 0.1654, 0, 0.6781], ["O", "8j", 0.09, 0.2586, 0.3211]], "relaxed_in": "r²SCAN+U (U = 2.5 eV on Fe)", "starting_structure": "a calculated one from the Alexandria database"}, "values": {"filled_shells": {"Ba 5p": {"electrons_per_atom": 5.9, "centre_eV": -11.95, "lower_mark_eV": -12.2, "upper_mark_eV": -10.7}, "Fe 3d": {"electrons_per_atom": 6.1, "centre_eV": -3.64, "lower_mark_eV": -5.9, "upper_mark_eV": -0.5}, "Sb 5s": {"electrons_per_atom": 0.7, "centre_eV": -9.67, "lower_mark_eV": -11.0, "upper_mark_eV": -6.6}, "Sb 5p": {"electrons_per_atom": 1.1, "centre_eV": -6.21, "lower_mark_eV": -8.4, "upper_mark_eV": -3.7}, "O 2p": {"electrons_per_atom": 5.2, "centre_eV": -3.6, "lower_mark_eV": -6.9, "upper_mark_eV": -2.1}}, "states_at_the_fermi_level_per_eV_per_atom": null, "mean_states_per_eV_per_atom_in_ranges_from_the_fermi_level": {"−1.5 to 0 eV": 0.058, "−0.3 to 0 eV": 0.22, "0 to 0.3 eV": 0.018, "0 to 1.5 eV": 0.032}, "shares_at_the_fermi_level_percent": {"Fe 3d": 80, "O 2p": 15, "Sb 5s": 2, "Ba 5d": 1, "Sb 5p": 1, "the rest": 2}, "states_at_the_fermi_level_per_eV_per_atom_of_its_element": null}, "ground_state": {"method": "r²SCAN+U", "program": "our DFT code", "energy_above_hull_meV_per_atom": 13, "magnetic_order": "antiferromagnetic"}, "notes_on_the_results": {"notes": ["No value is given for the states at the Fermi level, since the states vary too steeply with energy there for an average to describe them.", "Within 1.5 eV of the Fermi level the density of states, per eV and atom and averaged over about 0.1 eV, is highest (0.26) at −0.05 eV. It stays above half of that from −0.23 to +0.03 eV. Unaveraged, it is under 0.002, as in a gap or a very light band, from about −1.24 to −0.34 eV.", "The remaining notes are on the crystal's structure and ground state.", "The crystal's relaxation began in space group P-3m1 with 15 atoms in the primitive cell, and didn't keep that symmetry.", "The electrons with a U may settle in several states, and this is the lowest that a search found in this cell.", "The ground state's Fermi level lies about 0.5 eV above a gap of about 0.9 eV, with 2 electrons between them for every 30 atoms.", "The crystal comes out as a metal with its U, which suits insulators: a U favours moments, and an order of charges or orbitals that would open a gap can be missed."]}, "run_times": {"this_property": ["Our DFT code, r²SCAN+U single point with density of states, 2 runs (30 atoms, 175 k-points, 832-point k-mesh for the density of states, spin-polarised): 9.4 to 11 min each on 16 vCPUs (AMD EPYC).", "Of these, the runs added for the analysis of the shells (methods run: r²SCAN+U) used 2.5 vCPU-hours.", "Of these, the runs added for the analysis of the Fermi level (methods run: r²SCAN+U) used 2.9 vCPU-hours.", "A calculation may also rest on runs that weren't added for it."]}}